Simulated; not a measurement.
{"film": "amorphous In₂O₃", "defect": "one added H", "method": "Plane-wave PAW DFT in VASP 6.6.1, with the potentials In_d, Ga_d_GW, Zn, O and H, at 450 eV, in a periodic amorphous cell of about 72 metal atoms, made self-consistent at the one k-point (¼, ¼, ¼). Each run begins with a rough one in PBEsol, which in a charged cell gives a BRMIX warning, as it starts from neutral atoms. Every run is a single point at a structure that r²SCAN relaxed in our DFT code, in a cell that a learned potential had quenched. A defect's structure is a minimum from a search about one site. It needn't be the lowest there, nor its charge the stable one. The cell has one defect for about 100 O, and a uniform background cancels any charge. Its O are matched to the perfect film's by the least movement, which also names any vacant site, and a distance from the defect is from the nearest of that site and its H. r²SCAN and LAK are meta-GGAs, and HSE06 is a screened hybrid. A quadrupole coupling, as NMR sees it, is C_Q = eQV_zz/h, where V_zz is the largest principal value in size of the electric field gradient at the nucleus, with the atoms at rest and no spin. η is that tensor's asymmetry, from 0 to 1, and near 1 the sign of C_Q means little. Q is 2.85783 for ²H, −25.58 for ¹⁷O, 772 for ¹¹⁵In, 107 for ⁷¹Ga and 122 for ⁶⁷Zn, in mb (Pyykkö, Mol. Phys. 116, 1328, 2018), the last good to 8%. The cores are frozen, so their polarisation is left out. The atoms described are any H, any hydroxyl's O, the nearest metal to any H on metal and, where electrons are trapped, the nearby metal or pair of metals whose spheres gain most s electrons in r²SCAN. Beside an H, those must also match the metals that hold the electrons in our DFT code. If that leaves no O or no metal, the most changed one is added, which is that within 4 Å whose 1s level the defect moves most, up or down. In, Ga and Zn count as bonded to O within 2.65, 2.35 and 2.5 Å, and to H within 2.45, 2.2 and 2.25, and H to O within 1.3.", "film's_making": "The film is modelled by 7 cubic, periodic and stoichiometric cells of 180 atoms, with no surface and no hydrogen of their own. A learned potential cooled each from a melt, at 30 K/ps from 1,900 to 700 K, at no pressure. Most compositions were cooled more slowly, but those like this one then tend to crystallise. 5 more of this film's cells were dropped for beginning to crystallise. r²SCAN relaxed the cells to zero pressure, though a cube keeps a shear stress of about 1 GPa, and aged them: it put a vacancy (neutral, and +2) or a proton at each O, or a hydride beside each metal atom, relaxed, undid that and relaxed again, and kept any form that was over 0.04 eV lower with no O–O or metal–metal bond. A wider search can still find lower ones. A sputtered or ALD film isn't made so, and its structure may differ.", "known_errors": "Against PySCF's r²SCAN with all electrons in 11 small molecules, the gradients at In, Ga and Zn were on average 10 to 12% too small with the usual potentials, and 2 to 4% with semicore ones, which free the next s and p shells. With either they were about 4% too small at O, and 3% too large at H. In four cells of amorphous InGaZnO₄, semicore potentials raised In's by 10%, Ga's by 9% and Zn's by 4%. No value here is corrected for that. In five defects' cells with the usual potentials, a cutoff of 600 eV or four k-points moved an element's in r²SCAN by under 1% on average. No larger cell was tried, and no second code has repeated a film.", "lab_check": "Against seven measured couplings of Zn, Ga and O in crystalline oxides and hydroxides, r²SCAN's median miss was 20%, which misses our bar of 15%, LAK's 20% and HSE06's 18%. r²SCAN's were 20 to 26% too small at three Ga, 43% at the one Zn, and up to 17% too large at three O. With semicore potentials, which we tried afterwards, its median miss was 18%. We found none at In or H, or in a film.", "series": "Quadrupole couplings: added H atoms in amorphous In₂O₃", "cell": {"name": "cell 5, site 125", "atoms_with_no_defect": "In72 O108", "side_Å": 13.43, "film's_density_g/cm³": 6.77}, "charge": "−1", "hydrogen_is": "a hydroxyl", "atoms_within_4_Å_of_the_defect_or_described_below,_by_their_numbers_in_this_cell,_xyz_in_Å": "H 180: 0.00 0.00 0.00; O 111: -0.69 -0.46 0.50; O 140: 2.03 -0.95 0.30; In 61: 0.71 -1.48 1.92; O 74: -1.86 1.76 -0.33; In 24: -0.03 2.70 0.26; O 126: 1.83 1.91 0.84; In 52: -1.16 -2.38 -1.08; In 39: -1.99 0.58 1.98; In 60: -1.86 0.92 -2.26; O 77: 0.19 -3.07 0.40; In 25: 3.06 0.74 -0.38; O 90: -0.51 2.14 2.40; O 146: 0.61 2.81 -1.86; O 125: -1.26 -1.49 2.88; In 29: 2.06 -2.74 -0.78; O 173: 0.72 -2.60 -2.32; O 133: -0.28 0.62 -3.62; O 150: 1.21 -0.23 3.49; O 114: 3.04 0.60 -2.52; In 40: -3.89 -1.63 -2.86", "about_this_form": ["This form is a minimum in r²SCAN, but not in HSE06. Relaxing it in HSE06 in our DFT code led to another structure, with a move of 0.7 Å. All values here, HSE06's included, are at r²SCAN's structure.", "A wider search in r²SCAN has since found a lower form at this site and charge.", "In r²SCAN this form's highest filled level lies over the conduction edge or within 0.3 eV of it, so in a larger cell the band may take its electrons.", "Its H is bonded as at charge +1, and metals nearby trap the two further electrons. Except in Ga-rich films with no In, such forms nearly always lie over their site's form at +1 in HSE06, even with the Fermi level at the conduction edge."], "nuclei": [{"nucleus": "²H of atom 180", "is": "a hydroxyl's H", "neighbours_(and_how_many_O_each_metal_has)": "nearest O at 0.967 and 2.27 Å; its O has In at 2.23 Å (7 O), In at 2.24 Å (6 O), In at 2.52 Å (5 O)", "C_Q_MHz": {"r²SCAN": 0.303, "LAK": 0.304, "HSE06": 0.305}, "η": {"r²SCAN": 0.03, "LAK": 0.02, "HSE06": 0.03}}, {"nucleus": "¹⁷O of atom 111", "is": "a hydroxyl's O", "neighbours_(and_how_many_O_each_metal_has)": "In at 2.23 Å (7 O), In at 2.24 Å (6 O), In at 2.52 Å (5 O); H at 0.967 Å", "from_the_defect_Å": 0.97, "in_the_perfect_film": "In at 2.00 Å (5 O), In at 2.07 Å (5 O), In at 2.12 Å (5 O)", "moved_from_there_Å": 2.75, "in_the_perfect_film_in_r²SCAN": {"C_Q_MHz": 5.81, "η": 0.43}, "C_Q_MHz": {"r²SCAN": -6.87, "LAK": -7.26, "HSE06": -6.87}, "η": {"r²SCAN": 0.45, "LAK": 0.41, "HSE06": 0.42}}, {"nucleus": "¹¹⁵In of atom 52", "is": "a metal with a share of the trapped electrons", "neighbours": "O at 2.12, 2.19, 2.26, 2.36 and 2.52 Å; nearest metal In at 3.26 Å", "from_the_defect_Å": 2.86, "in_the_perfect_film": "O at 2.00, 2.05, 2.09, 2.17 and 2.33 Å; nearest metal In at 3.17 Å", "moved_from_there_Å": 0.33, "s_electrons_gained_in_r²SCAN": 0.08, "in_the_perfect_film_in_r²SCAN": {"C_Q_MHz": -242, "η": 0.39}, "C_Q_MHz": {"r²SCAN": -182, "LAK": -203, "HSE06": -199}, "η": {"r²SCAN": 0.21, "LAK": 0.17, "HSE06": 0.19}}, {"nucleus": "¹¹⁵In of atom 40", "is": "a metal with a share of the trapped electrons", "neighbours": "O at 2.04, 2.07, 2.09 and 2.12 Å; nearest metal In at 3.14 Å", "from_the_defect_Å": 5.09, "in_the_perfect_film": "O at 2.03, 2.10, 2.12, 2.13 and 2.17 Å; nearest metal In at 3.18 Å", "moved_from_there_Å": 0.12, "s_electrons_gained_in_r²SCAN": 0.04, "in_the_perfect_film_in_r²SCAN": {"C_Q_MHz": 149, "η": 0.23}, "C_Q_MHz": {"r²SCAN": -138, "LAK": -135, "HSE06": -148}, "η": {"r²SCAN": 0.91, "LAK": 0.83, "HSE06": 0.83}}], "other_atoms_within_4_Å": {"columns": "the atom (and its neighbours), its distance from the defect in Å, C_Q in MHz in the perfect film in r²SCAN, the same here in r²SCAN, LAK and HSE06, and η here in r²SCAN", "rows": ["O 140 (In3) 2.27 4.76 4.95 4.52 5.27 0.70", "In 61 (6 O, was 5 O) 2.52 209 -136 -135 -143 0.63", "O 74 (In4) 2.58 -1.39 4.02 3.78 4.14 0.67", "In 24 (6 O) 2.72 -208 -209 -207 -220 0.61", "O 126 (In3) 2.77 4.92 5.34 5.01 5.53 0.23", "In 39 (7 O, was 6 O) 2.87 202 -193 -193 -203 0.56", "In 60 (4 O, was 5 O) 3.07 274 -243 -239 -258 0.56", "O 77 (In4) 3.10 2.62 -3.06 -2.88 -3.21 0.69", "In 25 (5 O) 3.17 97 -102 -100 -109 0.41", "O 90 (In4) 3.26 -3.40 -3.20 -3.05 -3.34 0.76", "O 146 (In4) 3.42 1.88 1.96 1.87 2.02 0.32", "O 125 (In4) 3.48 -3.21 2.81 2.66 2.94 0.89", "In 29 (5 O) 3.52 -150 -159 -157 -171 0.41", "O 173 (In3) 3.56 5.35 5.62 5.09 5.89 0.14", "O 133 (In3) 3.68 5.41 5.55 5.14 5.78 0.22", "O 150 (In3) 3.70 4.99 5.13 4.63 5.47 0.41", "O 114 (In4) 4.00 2.47 2.27 2.07 2.41 0.38"]}, "run_times": ["r²SCAN ground state, with core levels and field gradients, in VASP, 2 runs (180 to 181 atoms): 847 to 911 s each on 16 vCPUs (AMD EPYC, Intel Xeon).", "LAK ground state, with core levels and field gradients, in VASP (181 atoms): 745 s on 16 vCPUs (Intel Xeon).", "HSE06 ground state, with core levels and field gradients, in VASP (181 atoms): 2,095 s on 16 vCPUs (Intel Xeon)."]}